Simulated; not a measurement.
{"formula": "Ag2GeO4", "space_group": "Fddd", "property": "magnetic ground state among collinear orders", "method": {"name": "r²SCAN", "program": "dft", "known_error": "On insulators without a U in our tests, it told rightly whether a magnet has a net moment or is an antiferromagnet in 124 of 135, missed measured ordered moments by 0.4 μB on average, and gave an order to 9 of 22 that really have none. Its competing phases and elements may have used any of our builds. Put on one zero, their energies agreed within 0.13 meV per atom in nine of ten, but about one magnetic run in fifty ended in another state."}, "notes": ["The moments are spins alone, and a site's is that within a sphere whose radius is about 0.4 of its atom's shortest bond."], "caution": "Some of these results are doubtful; see the notes after them.", "structure": {"origin_choice": 2, "cell": {"a": 5.96, "b": 10.215, "c": 11.93}, "sites": [["Ag", "16f", 0.125, 0.4713, 0.125], ["Ge", "8a", 0.125, 0.125, 0.125], ["O", "32h", 0.0436, 0.266, 0.4531]], "relaxed_in": "r²SCAN", "starting_structure": "a calculated one from the Alexandria database"}, "values": {"magnetic_order": "antiferromagnetic", "kind_of_order_is_decided_in_this_method": true, "net_moment_μB_per_formula_unit": 0.0, "site_moments_μB": {"Ag": [0.36, -0.36]}, "list_of_orders": [{"order": "the ground state's order (spins opposed in all of the Ag–Ag pairs at 3.18 Å, all at 3.40 Å and none at 4.21 Å)", "energy_meV_per_magnetic_atom": -31}, {"order": "spins opposed in none of the Ag–Ag pairs at 3.18 Å, all at 3.40 Å and all at 4.21 Å", "energy_meV_per_magnetic_atom": -27}, {"order": "spins opposed in all of the Ag–Ag pairs at 3.40 Å (0.3 μB on only half of the Ag)", "energy_meV_per_magnetic_atom": -18.1}, {"order": "spins opposed in none of the Ag–Ag pairs at 3.18 Å, all at 3.40 Å and all at 4.21 Å (0.3 μB on only 3/4 of the Ag)", "energy_meV_per_magnetic_atom": -14.7}, {"order": "no moments", "energy_meV_per_magnetic_atom": 0}]}, "ground_state": {"method": "r²SCAN", "program": "dft", "energy_above_hull_meV_per_atom": 75}, "notes_on_the_results": {"notes": ["By their coarse meshes of k-points, the list's energies can be several meV off.", "Spins are opposed in all of the Ag–Ag pairs at 3.14 Å and in all at 3.39 Å. The spins form alternating (011) layers, 1.5 to 2.4 Å apart.", "This is the lowest state found from 13 collinear starts. The list's distances and energies, per Ag, are from rougher runs with fewer k-points, on the structure relaxed from parallel spins. With the two compared states relaxed and with the full k-points, this state lies 29 meV per Ag below the state without moments. The list leaves out further states, from −5.6 up.", "Without a U, the gap in r²SCAN of a compound with moments on an open d shell can be several times too narrow."]}}